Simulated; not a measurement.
{"formula": "DySI", "space_group": "Pmmn", "property": "band gap", "method": {"name": "HSE06, without phonons or spin–orbit coupling, but for the values that name the coupling", "program": "our DFT code", "known_error": "In our tests on six semiconductors with 4f electrons in the core, HSE06's gap was narrower than the measured one, mostly an edge of absorption, by 0.35 eV on average and by up to 0.6."}, "notes": ["Real 4f levels can lie within the gap, and absorb light below it.", "The remaining notes are on the crystal's structure and ground state.", "Dy is calculated as trivalent, with its 4f electrons held in the core, so their moment and levels are left out. Its PAW file is pslibrary's, regenerated with an added f projector that was set by agreement with VASP.", "The ground state's values with spin–orbit coupling are our DFT code's without it, plus the changes that VASP finds in r²SCAN, since our DFT code can't add it with our PAW files that hold 4f electrons in the core."], "caution": "The crystal's structure or ground state is in some doubt; see the notes after the results.", "structure": {"origin_choice": 2, "cell": {"a": 4.158, "b": 5.33, "c": 9.15}, "sites": [["Dy", "2a", 0.25, 0.25, 0.1219], ["S", "2b", 0.25, 0.75, 0.0717], ["I", "2b", 0.25, 0.75, 0.6379]], "relaxed_in": "r²SCAN+rVV10", "starting_structure": "a calculated one from the Materials Project"}, "values": {"band_gap_eV": 3.48, "gap_type": "direct", "valence_top_at": "Γ", "conduction_bottom_at": "Γ", "least_direct_gap_eV": 3.48, "band_gap_with_spin_orbit_eV": 3.3, "least_direct_gap_with_spin_orbit_eV": 3.3}, "ground_state": {"method": "r²SCAN+rVV10", "program": "our DFT code", "energy_above_hull_meV_per_atom": 0, "band_gap_eV": 2.93, "band_gap_with_spin_orbit_eV": 2.75, "magnetic_order_without_4f_moments": "none"}, "notes_on_the_results": {"notes": ["The gap with spin–orbit coupling is HSE06's, less the 0.18 eV that the coupling takes from the gap in VASP's r²SCAN on this structure. That is only an estimate, and may be too wide, since VASP's band edges weren't searched for. The least direct gap with it is estimated in the same way. The coupling can't be added in our DFT code, since our PAW files with 4f electrons in the core are only scalar-relativistic.", "The remaining notes are on the crystal's structure and ground state.", "The ground state's band edges weren't searched for again with spin–orbit coupling, so its gap with that may be too wide."]}, "run_times": {"this_property": ["Our DFT code, HSE06 single point with band energies (6 atoms, 64 k-points, bands at 4 k-points): 85 s on 16 vCPUs (AMD EPYC)."]}}